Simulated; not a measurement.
{"formula": "SrNbVO6", "space_group": "P3", "property": "band gap", "method": {"name": "HSE06, without phonons or spin–orbit coupling, but for the values that name the coupling", "program": "dft"}, "values": {"band_gap_eV": 4.39, "gap_type": "indirect, but nearly direct", "valence_top_at": "L", "conduction_bottom_at": "M", "least_direct_gap_eV": 4.41, "least_direct_gap_at": "L", "band_gap_with_spin_orbit_eV": 4.39}, "structure": {"cell": {"a": 5.161, "c": 5.337}, "sites": [["Sr", "1a", 0, 0, 0], ["Nb", "1b", "1/3", "2/3", 0.4476], ["V", "1c", "2/3", "1/3", 0.5534], ["O", "3d", 0.3841, 0.0158, 0.2974], ["O", "3d", 0.3946, 0.3824, 0.704]], "relaxed_in": "r²SCAN", "starting_structure": "a calculated one from the Alexandria database"}, "ground_state": {"method": "r²SCAN", "program": "dft", "energy_above_hull_meV_per_atom": 47, "band_gap_eV": 3.23, "magnetic_order": "none"}, "notes_on_the_results": {"notes": ["Spin–orbit coupling doesn't change the gap in r²SCAN on this structure, and so is taken not to change HSE06's."], "on_the_method": {"known_error": "In our tests on 35 oxides of early transition metals to which it gave over 4 eV, HSE06's gap was always wider than the measured one, mostly an edge of absorption, by 1.0 eV on average."}}, "run_times": {"this_property": ["HSE06 single point with band energies (9 atoms, 4×4×4 k-mesh, bands at 3 k-points): 17 s on 16 vCPUs (AMD EPYC).", "r²SCAN+SOC single point with band energies (9 atoms, 81 k-points, with a search for the band edges over many further k-points): 13 s on 16 vCPUs (AMD EPYC).", "Together these used 8.0 vCPU-minutes.", "Of these, the runs added for a study of the band edges with spin–orbit coupling (methods run: r²SCAN+SOC) used 3.5 vCPU-minutes.", "A calculation may also rest on runs that weren't added for it."]}}